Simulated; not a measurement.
{"formula": "Ho2Si4CN6", "space_group": "P2_1/c", "property": "refractive index and optical absorption", "method": {"name": "r²SCAN by independent particles, moved to HSE06's gap, without excitons, local fields, phonons or spin–orbit coupling", "program": "our DFT code"}, "notes": ["The 4f electrons of Ho are held in the core, so every transition from or to them is missing, and the real crystal can absorb light below these onsets.", "The remaining notes are on the crystal's structure and ground state.", "Ho is calculated as trivalent, with its 4f electrons held in the core, so their moment and levels are left out. Its PAW file is pslibrary's, regenerated with an added f projector that was set by agreement with VASP.", "The gap in r²SCAN is usually too narrow, but the 4f levels that are left out, above all Pr's and Tb's, can really lie inside a wide gap, and make the real one narrower still."], "structure": {"cell": {"a": 5.901, "b": 9.9, "c": 11.839, "beta": 119.6}, "sites": [["Ho", "4e", 0.1552, 0.0877, 0.4175], ["Ho", "4e", 0.1707, 0.0669, 0.9057], ["Si", "4e", 0.1786, 0.2269, 0.6589], ["Si", "4e", 0.2974, 0.7046, 0.8234], ["Si", "4e", 0.3354, 0.7124, 0.5792], ["Si", "4e", 0.4957, 0.521, 0.2502], ["C", "4e", 0.475, 0.7089, 0.247], ["N", "4e", 0.0056, 0.2099, 0.0014], ["N", "4e", 0.021, 0.2388, 0.2466], ["N", "4e", 0.2023, 0.0532, 0.6362], ["N", "4e", 0.2561, 0.5348, 0.7769], ["N", "4e", 0.4409, 0.5445, 0.6009], ["N", "4e", 0.4598, 0.7126, 0.9902]], "relaxed_in": "r²SCAN", "starting_structure": "a calculated one from the Materials Project"}, "values": {"refractive_index_at_long_wavelengths": 2.22, "electronic_permittivity": 4.92, "refractive_index_at_589_nm": 2.27, "refractive_index_at_589_nm_by_polarisation": {"along b": 2.26, "nearly perpendicular to the ab plane": 2.27, "at 4° from a": 2.28}, "birefringence_at_long_wavelengths": 0.023, "birefringence_at_589_nm": 0.024, "abbe_number": 32, "onset_of_direct_absorption_at_1_per_μm_eV": 4.73, "onset_above_band_gap_eV": 0.3, "onset_of_direct_absorption_at_10_per_μm_eV": 5.08, "direct_absorption_at_589_nm_per_μm": 0, "efficiency_of_an_ideal_solar_cell_0.5_μm_thick_by_direct_absorption_percent": 0.0}, "ground_state": {"method": "r²SCAN", "program": "our DFT code", "energy_above_hull_meV_per_atom": 0, "magnetic_order_without_4f_moments": "none"}, "notes_on_the_results": {"notes": ["Every transition is moved up by 0.74 eV, which makes the least direct gap 4.46 eV, as in HSE06. The band gap in HSE06 is 4.42 eV, and without phonons nothing is absorbed between the two.", "The transition across r²SCAN's least direct gap, at Γ, is forbidden or nearly so: its Kane energy 2|p|²/m is under 0.01 eV. The first transition at that point whose mean Kane energy is 1 eV or more lies 0.56 eV higher.", "The polarisations' onsets lie close together: their spread, from where one reaches 1 per μm to where all do, is 0.05 eV.", "Up to 11 eV, the mean ε₂, smoothed by 0.1 eV, has a peak of 7.7 at 9.3 eV.", "The onsets share the error of HSE06's gap. In our tests on crystals other than halides to which it gave 4 to 6 eV, HSE06 missed 14 measured band gaps by 0.4 eV on average, nearly always too narrow, and 28 edges of absorption by as much, either way."], "on_the_method": {"known_error": "We have no test with 4f electrons held in the core, and in our tests on 54 other crystals with direct gaps over 1.2 eV, it missed the refractive index measured below the gap by 3% on average."}}, "run_times": {"this_property": ["Our DFT code, HSE06 single point with band energies (52 atoms, 8 k-points, bands at 5 k-points): 7.2 min on 16 vCPUs (AMD EPYC).", "Our DFT code, r²SCAN single point with independent-particle optics, 2 runs (52 atoms, 36 k-points): 28 s (1 k-point for the optics, 123 empty bands) and 14 min (177 empty bands, k·p interpolation between the k-points) on 16 vCPUs (AMD EPYC).", "Together these used 5.8 vCPU-hours."]}}